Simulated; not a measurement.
{"material": "Mo₀.₅W₀.₅Se₂ on BiITe", "family": "stacked monolayers of unlike semiconductors", "design": {"first": "BiITe", "second": "Mo0.5W0.5Se2"}, "what": "The band offsets of one monolayer on another. The barrier for an electron is the second sheet's conduction edge less the first's, and for a hole the first's valence edge less the second's. Where a sheet's two faces are of different elements, the one named last faces the other sheet. A polar sheet's free structure may be given either way up. No sheet's stability was tested. Structures are Cartesian, in Å.", "method": "The programs are VASP 6.6.1 (our patched build r9) and our DFT code, both without spin polarisation. Each free sheet is relaxed in r²SCAN+rVV10 in VASP, within its structure type, after a rough relaxation in PBEsol. Its band edges against the vacuum are from HSE06 in VASP, plus a shift by spin–orbit coupling. Its r²SCAN edges, which are given for comparison, are also VASP's, without the coupling. For BiITe, the spin–orbit shift is the difference between HSE06's bands with and without the coupling, in our DFT code. That sheet's bands are then interpolated onto a finer k-mesh, with the help of r²SCAN's bands with the coupling, also from our DFT code. The rise in the vacuum level across BiITe is from HSE06 in VASP, plus what the coupling adds to it in our DFT code's HSE06. For Mo₀.₅W₀.₅Se₂, the spin–orbit shift is from r²SCAN in VASP. A slightly strained common cell gives the spacing, the binding and the dipole that joining makes, which is added to the offsets. The stack is relaxed in r²SCAN+rVV10 in VASP, with no dipole correction. Its binding and dipole are from single points in r²SCAN+rVV10 in our DFT code, with a dipole correction and without spin–orbit coupling. The common cell stands for a twisted or incommensurate stack, on which the spacing and binding depend. The sheets' mixing of states and screening of each other are left out, as are excitons, and an alloy is one ordered cell. The check against measurements used only VASP, with spin–orbit shifts from r²SCAN, so the steps in our DFT code are untested against measurement.", "check_against_measurements": {"summary": "No barrier for electrons was scored against a measurement in this family. Five between dichalcogenides of Mo, W or Pt were missed by 0.07 eV on average (Baranowski 2017, Li 2021, Catanzaro 2023, Zhao 2024, Zhang 2025). The one that was found for another sheet, from MoS₂ into BN, is converted from two measurements for holes that disagree (Xing 2020, Huberich 2026), and the calculation is 1.3 eV under their mean. The barrier for holes failed its check, mostly through doubtful measurements that it missed by up to 2.8 eV, as from WSe₂ into SnS₂ (Zribi 2019). It was 0.4 to 0.5 eV too small into BN from three dichalcogenides (Ulstrup 2019, Sushko 2020, Magorrian 2022), and 0.4 too large from MoSe₂ into PbI₂ (Xiao 2020). From WS₂ into GaS it is 0.97 eV, against 0.58 for stoichiometric GaS and 0.92 for a sulphur-poor film (Lu 2021). The least change below is a guess from those misses. No binding energy was checked.", "properties": {"barrier for electrons": {"bar": "unchecked", "least_change_taken_as_resolved": "0.6 eV"}}, "failed": {"barrier for holes": "an error in a change of 1.12 eV, against a bar of 0.35 and 1.07 for predicting no change, mostly through three doubtful measurements among nine"}}, "caution": "Some of these results are doubtful; see the notes after them.", "first": {"name": "BiITe", "formula": "BiTeI", "structure_type": "octahedra, like CdI₂", "edges_against_the_facing_vacuum_eV": {"r2SCAN": {"valence": -5.803, "conduction": -3.918}, "HSE06": {"valence": -5.993, "conduction": -3.869}, "HSE06_with_spin_orbit_shift": {"valence": -5.725, "conduction": -4.751}}, "edges_in_this_cell's_zone": ["0.24 Å⁻¹ from Γ", "0.07 Å⁻¹ from Γ"], "gap_eV": 0.974, "least_direct_gap_eV": 1.144, "vacuum_rise_from_far_to_facing_side_eV": -0.572, "before_relaxing": {"symbols": ["I", "Bi", "Te"], "cell": [[4.3043, 0.0, 0.0], [-2.15215, 3.727633, 0.0], [0.0, 0.0, 17.378938]], "positions": [[0.0, 2.485089, 7.0], [0.0, 0.0, 8.698362], [2.15215, 1.242544, 10.378938]]}, "relaxed": {"symbols": ["I", "Bi", "Te"], "cell": [[4.355657, 0.0, 0.0], [-2.177829, 3.77211, 0.0], [0.0, 0.0, 17.788384]], "positions": [[-0.0, 2.51474, 7.0], [-0.0, 0.0, 9.077752], [2.177829, 1.25737, 10.788384]]}}, "second": {"name": "Mo0.5W0.5Se2", "formula": "MoWSe4", "structure_type": "trigonal prisms, with the metals ordered in a 2×2 cell", "edges_against_the_facing_vacuum_eV": {"r2SCAN": {"valence": -5.431, "conduction": -3.841}, "HSE06": {"valence": -5.625, "conduction": -3.689}, "HSE06_with_spin_orbit_shift": {"valence": -5.459, "conduction": -3.7}}, "edges_in_this_cell's_zone": ["K", "K"], "gap_eV": 1.759, "least_direct_gap_eV": 1.759, "vacuum_rise_from_far_to_facing_side_eV": -0.0, "before_relaxing": {"symbols": ["Se", "Mo", "Se", "Se", "Mo", "Se", "Se", "W", "Se", "Se", "W", "Se"], "cell": [[6.7072, 0.0, 0.0], [-3.3536, 5.808606, 0.0], [0.0, 0.0, 17.349461]], "positions": [[-0.0, 1.936202, 7.0], [0.0, 0.0, 8.674731], [-0.0, 1.936202, 10.349461], [-1.6768, 4.840505, 7.0], [-1.6768, 2.904303, 8.674731], [-1.6768, 4.840505, 10.349461], [3.3536, 1.936202, 7.0], [3.3536, 0.0, 8.674731], [3.3536, 1.936202, 10.349461], [1.6768, 4.840505, 7.0], [1.6768, 2.904303, 8.674731], [1.6768, 4.840505, 10.349461]]}, "relaxed": {"symbols": ["Se", "Mo", "Se", "Se", "Mo", "Se", "Se", "W", "Se", "Se", "W", "Se"], "cell": [[6.614551, 0.000337, 0.0], [-3.306984, 5.727864, 0.0], [0.0, 0.0, 17.327171]], "positions": [[0.001063, 1.909902, 7.0], [0.004813, 0.002779, 8.663585], [0.001063, 1.909902, 10.327171], [-1.652429, 4.773834, 7.0], [-1.648679, 2.866711, 8.663585], [-1.652429, 4.773834, 10.327171], [3.306635, 1.909087, 7.002465], [-0.004978, 5.72499, 8.663585], [3.306635, 1.909087, 10.324706], [1.653143, 4.773019, 7.002465], [1.648514, 2.861058, 8.663585], [1.653143, 4.773019, 10.324706]]}}, "alignment": "type II, with electrons in BiITe and holes in Mo₀.₅W₀.₅Se₂, 0.70 eV apart", "barriers_from_first_into_second_eV": {"electron": 1.054, "hole": -0.269}, "stack": {"principal_strains": [[0.0062, 0.0062], [-0.0061, -0.0061]], "spacing_A": 3.626, "rigid_binding_meV_per_A2": 14.04, "rise_of_second_sheet_by_the_dipole_eV": 0.004, "before_relaxing": {"symbols": ["I", "Bi", "Te", "I", "Bi", "Te", "I", "Bi", "Te", "I", "Bi", "Te", "I", "Bi", "Te", "I", "Bi", "Te", "I", "Bi", "Te", "I", "Bi", "Te", "I", "Bi", "Te", "Se", "Mo", "Se", "Se", "Mo", "Se", "Se", "W", "Se", "Se", "W", "Se", "Se", "Mo", "Se", "Se", "Mo", "Se", "Se", "W", "Se", "Se", "W", "Se", "Se", "Mo", "Se", "Se", "Mo", "Se", "Se", "W", "Se", "Se", "W", "Se", "Se", "Mo", "Se", "Se", "Mo", "Se", "Se", "W", "Se", "Se", "W", "Se"], "cell": [[13.148286, 0.0, 0.0], [-6.573557, 11.386412, 0.0], [0.0, 0.0, 24.544555]], "positions": [[0.000131, 2.530314, 7.0], [0.0, 0.0, 9.077752], [2.191447, 1.265157, 10.788384], [-2.191055, 6.325784, 7.0], [-2.191186, 3.795471, 9.077752], [0.000261, 5.060627, 10.788384], [-4.382241, 10.121255, 7.0], [-4.382371, 7.590941, 9.077752], [-2.190924, 8.856098, 10.788384], [4.382893, 2.530314, 7.0], [4.382762, 0.0, 9.077752], [6.574209, 1.265157, 10.788384], [2.191707, 6.325784, 7.0], [2.191576, 3.795471, 9.077752], [4.383023, 5.060627, 10.788384], [0.000521, 10.121255, 7.0], [0.000391, 7.590941, 9.077752], [2.191838, 8.856098, 10.788384], [8.765655, 2.530314, 7.0], [8.765524, 0.0, 9.077752], [10.956971, 1.265157, 10.788384], [6.574469, 6.325784, 7.0], [6.574339, 3.795471, 9.077752], [8.765785, 5.060627, 10.788384], [4.383284, 10.121255, 7.0], [4.383153, 7.590941, 9.077752], [6.5746, 8.856098, 10.788384], [3.596307, 3.964916, 17.544555], [3.592581, 5.860444, 15.88097], [3.596307, 3.964916, 14.217384], [5.239696, 1.118313, 17.544555], [5.23597, 3.013841, 15.88097], [5.239696, 1.118313, 14.217384], [0.310929, 3.965894, 17.54209], [3.602309, 0.173024, 15.88097], [0.310929, 3.965894, 14.219849], [1.954318, 1.119291, 17.54209], [1.95892, 3.019627, 15.88097], [1.954318, 1.119291, 14.219849], [0.309529, 9.658122, 17.544555], [0.305803, 11.55365, 15.88097], [0.309529, 9.658122, 14.217384], [1.952918, 6.811519, 17.544555], [1.949192, 8.707047, 15.88097], [1.952918, 6.811519, 14.217384], [-2.97585, 9.6591, 17.54209], [0.31553, 5.86623, 15.88097], [-2.97585, 9.6591, 14.219849], [-1.332461, 6.812497, 17.54209], [-1.327859, 8.712833, 15.88097], [-1.332461, 6.812497, 14.219849], [10.17045, 3.964916, 17.544555], [10.166724, 5.860444, 15.88097], [10.17045, 3.964916, 14.217384], [11.81384, 1.118313, 17.544555], [11.810114, 3.013841, 15.88097], [11.81384, 1.118313, 14.217384], [6.885072, 3.965894, 17.54209], [10.176452, 0.173024, 15.88097], [6.885072, 3.965894, 14.219849], [8.528461, 1.119291, 17.54209], [8.533063, 3.019627, 15.88097], [8.528461, 1.119291, 14.219849], [6.883672, 9.658122, 17.544555], [6.879946, 11.55365, 15.88097], [6.883672, 9.658122, 14.217384], [8.527061, 6.811519, 17.544555], [8.523335, 8.707047, 15.88097], [8.527061, 6.811519, 14.217384], [3.598293, 9.6591, 17.54209], [6.889674, 5.86623, 15.88097], [3.598293, 9.6591, 14.219849], [5.241683, 6.812497, 17.54209], [5.246284, 8.712833, 15.88097], [5.241683, 6.812497, 14.219849]]}, "relaxed": {"symbols": ["I", "Bi", "Te", "I", "Bi", "Te", "I", "Bi", "Te", "I", "Bi", "Te", "I", "Bi", "Te", "I", "Bi", "Te", "I", "Bi", "Te", "I", "Bi", "Te", "I", "Bi", "Te", "Se", "Mo", "Se", "Se", "Mo", "Se", "Se", "W", "Se", "Se", "W", "Se", "Se", "Mo", "Se", "Se", "Mo", "Se", "Se", "W", "Se", "Se", "W", "Se", "Se", "Mo", "Se", "Se", "Mo", "Se", "Se", "W", "Se", "Se", "W", "Se", "Se", "Mo", "Se", "Se", "Mo", "Se", "Se", "W", "Se", "Se", "W", "Se"], "cell": [[13.148286, 0.0, 0.0], [-6.573557, 11.386412, 0.0], [0.0, 0.0, 24.751322]], "positions": [[2.7e-05, 2.528623, 7.006154], [-0.003271, -0.001963, 9.066236], [2.197781, 1.268847, 10.753094], [-2.193257, 6.324388, 7.002981], [10.953291, 3.79898, 9.069896], [-0.001661, 5.070528, 10.770531], [-4.383583, 10.121774, 7.00617], [-4.381097, 7.5856, 9.069797], [-2.183097, 8.849152, 10.770241], [4.382233, 2.529737, 7.005561], [4.389276, -0.001814, 9.066406], [6.580404, 1.265658, 10.773893], [2.192383, 6.3234, 7.0], [2.193328, 3.801754, 9.066464], [4.386528, 5.065467, 10.774004], [-0.00108, 10.122799, 7.000072], [0.001839, 7.591537, 9.070106], [2.188296, 8.853846, 10.77795], [8.765912, 2.531248, 7.005385], [8.76184, -0.001597, 9.069353], [10.943679, 1.26699, 10.765129], [6.575593, 6.325303, 7.005357], [6.575923, 3.796248, 9.072532], [8.763387, 5.058941, 10.778847], [4.385764, 10.122554, 7.003396], [4.379981, 7.588298, 9.069348], [6.569507, 8.843507, 10.764914], [3.600805, 3.969983, 17.739295], [3.593014, 5.860098, 16.058389], [3.589964, 3.956582, 14.396358], [5.246664, 1.11928, 17.739963], [5.234994, 3.013065, 16.064655], [5.229558, 1.11738, 14.395795], [0.30725, 3.970253, 17.738951], [3.602469, 0.17402, 16.080562], [0.312771, 3.954505, 14.405303], [1.95602, 1.120615, 17.751322], [1.958973, 3.019769, 16.079921], [1.949354, 1.116957, 14.425714], [0.311843, 9.657186, 17.728307], [6.87923, 0.167845, 16.058411], [0.306161, 9.660969, 14.38125], [1.95362, 6.812785, 17.728969], [1.948614, 8.706495, 16.053887], [1.953686, 6.807645, 14.381166], [-2.973846, 9.654166, 17.739249], [0.315849, 5.865626, 16.059893], [-2.985301, 9.667028, 14.406102], [-1.332717, 6.81263, 17.726148], [-1.328526, 8.713447, 16.059573], [-1.332546, 6.813108, 14.386428], [10.167288, 3.967305, 17.734099], [-2.981728, 5.860425, 16.057756], [10.177334, 3.961635, 14.387998], [11.808614, 1.119553, 17.747949], [-1.33876, 3.012766, 16.072552], [11.828166, 1.115581, 14.41011], [6.884898, 3.966014, 17.728256], [10.177906, 0.173725, 16.065809], [6.881574, 3.964036, 14.387194], [8.526429, 1.120562, 17.727937], [8.533539, 3.020403, 16.057808], [8.533442, 1.120338, 14.388542], [6.881986, 9.652366, 17.748065], [0.305645, 0.16719, 16.089438], [6.889062, 9.671277, 14.409842], [8.528437, 6.806878, 17.735028], [-4.626104, 8.706706, 16.073097], [8.527297, 6.819517, 14.388224], [3.593122, 9.656479, 17.729838], [6.890607, 5.866571, 16.058351], [3.605062, 9.662904, 14.391753], [5.241263, 6.810489, 17.728196], [5.247536, 8.714101, 16.066196], [5.244452, 6.818055, 14.388889]]}}, "notes_on_the_results": {"warnings": ["One barrier is too near zero for this method to settle the type of alignment."]}, "run_times": ["HSE06 bands of a free sheet in our DFT code, on 12×12 k-points (3 atoms): 35 s on 16 vCPUs (Intel Xeon).", "HSE06 bands of a free sheet with spin–orbit coupling in our DFT code, on 12×12 k-points (3 atoms): 598 s on 16 vCPUs (Intel Xeon).", "r²SCAN bands of a free sheet with spin–orbit coupling in our DFT code, on 24×24 k-points (3 atoms): 79 s on 16 vCPUs (Intel Xeon).", "single point in r²SCAN+rVV10, in our DFT code, 2 runs (48 to 75 atoms): 37 to 62 s each on 16 vCPUs (Intel Xeon).", "single point in r²SCAN+rVV10, in our DFT code (27 atoms): 24 s on 8 vCPUs (AMD EPYC)."]}